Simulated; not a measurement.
{"reaction": "GaMe2(NH2) → GaMe(NH2) + Me", "what": "Loss of Me from amidodimethylgallium as a radical, in the gas", "ligands": {"Me": "methyl", "NH2": "amido"}, "about": "Each species is calculated as one uncharged molecule in vacuum, in its lowest form found, whatever its form in a real solid, liquid or vapour. Molecules are chosen to fill series, and some have never been made.", "series": ["Loss of Me from MMe2(NH2) as a radical, in the gas", "Loss of X from Ga(NH2)X2 as a radical, in the gas", "Loss of Me from GaMe2Z as a radical, in the gas", "Loss of Me from GaMeₙ(NH2)₃₋ₙ as a radical, in the gas"], "method": {"program": "The DFT code, in Gaussian basis sets, with all electrons and scalar relativity (X2C).", "structures": "Shapes, conformers and spins were searched with the learned potential OrbMol-v2. The lowest few of each spin were then relaxed in PBE0-D3(BJ), which also gave the harmonic vibrations. That used x2c-TZVPPall on C and H, and the energies' basis on other atoms.", "energies": "Single points on those structures, each with a search for lower electronic states, in x2c-TZVPPall (quadruple zeta from K on) with added diffuse functions, and with no counterpoise correction. Open shells are unrestricted, and so is a singlet where that lowers it. Each species has the spin that is lowest in ωB97M-V, which is the main method. ωB97M(2) is a double hybrid.", "CCSD(T)": "On restricted Hartree–Fock orbitals, in x2c-TZVPPall, plus MP2's change on going to x2c-QZVPPall with added diffuse functions. Hf to Hg instead have cc-pwCVTZ-PP and cc-pwCVQZ-PP, with core potentials. The valence is correlated, with any shells just under it, and the rest is frozen. It isn't extrapolated to a complete basis.", "thermal_terms": "An ideal gas at 1 bar, of rigid rotors with PBE0-D3(BJ)'s unscaled harmonic vibrations. The entropy of modes under about 100 cm⁻¹ is damped by Grimme's formula. Only one conformer counts, so entropies and free energies of floppy molecules are rough. All the methods share these terms, and the spin–orbit shift.", "charges_and_bond_orders": "Intrinsic charges and spin populations come from the DFT code's own form of intrinsic atomic orbitals, and bond orders are Wiberg–Mayer indices in similar orbitals.", "spin_orbit_coupling": "Only degenerate radicals' first-order lowering is counted, from their PBE0 orbitals, or for a free atom from the DFT code's built-in PBE atom."}, "check_against_measurements": "This reaction counts as unchecked, as the check had too few cases like it. On 36 measured main-group bond enthalpies (nearly all to H, halogens or alkyls, and none of them to Ga or In), ωB97M-V is off by a mean of 10 kJ/mol (3.1%), and passes the marks that were set beforehand.", "check_of_the_search": "Of 139 random reactions that were searched again, with 2.5 times the effort and other random starts, 0 of 263 species and 2 of 32 saddles came out over 4 kJ/mol lower. The largest fall in a barrier was 41 kJ/mol (13%). The reaction enthalpies moved by a mean of 0.1 kJ/mol (0.04%). That leaves out 1 whose repeat hadn't ended.", "products_less_reactants": {"enthalpy_at_298_K_kJ_per_mol": {"ωB97M-V": 322.6, "PBE0-D3(BJ)": 312.4, "r²SCAN-D4": 297.0, "ωB97M(2)": 325.9, "CCSD(T)": 324.4}, "agreement": "The 5 values agree on its sign. They span 29 kJ/mol, or 9% of ωB97M-V's.", "its_parts_kJ_per_mol": {"ωB97M-V electronic energy": 337.2, "spin–orbit shift": 0.0, "PBE0-D3(BJ) zero-point energy": -19.2, "heating to 298 K": 4.6}, "PBE0-D3(BJ)_entropy_at_298_K_J_per_mol_K": 159, "ωB97M-V_Gibbs_energy_at_1_bar_kJ_per_mol": {"298 K": 275, "500 K": 242, "700 K": 208}, "D3(BJ)_dispersion's_part_of_PBE0's_value_kJ_per_mol": 4.7}, "the_broken_bond_in_PBE0-D3(BJ)": {"ligand": "Me", "distances_Å": {"Ga–C": 1.954}, "bond_order": 0.88, "relaxed_force_constant_N_per_m": 236, "ligand's_intrinsic_charge_e": -0.31, "ligand's_Bader_charge_e": -0.42, "electronic_energy_to_part_the_unrelaxed_fragments_kJ_per_mol": 363, "their_relaxation_afterwards_kJ_per_mol": {"the rest": -1, "the ligand": -36}}, "ceilings_on_the_rate": {"method": "A rough ceiling, as no path was searched: the equilibrium constant, times the rate at which the two products would rejoin if every collision of hard spheres 5 Å across did so, and at most kT/h. A barrier to rejoining, a change of spin or the need to line up makes the real rate lower, perhaps by powers of ten. It's the forward rate alone, in the high-pressure limit, so a small molecule at a reactor's pressure can be far slower, and a surface far faster. The rates aren't checked against measurements, and an error of 10 kJ/mol changes one 8-fold at 300 °C. The methods share their entropies, whose error can be tenfold too, and isn't in the spread.", "200 °C": {"log10_of_the_rate_per_s": {"ωB97M-V": -17.1, "PBE0-D3(BJ)": -16.0, "r²SCAN-D4": -14.3, "ωB97M(2)": -17.5, "CCSD(T)": -17.3}, "spread_across_methods_in_powers_of_ten": 3.2, "in_ωB97M-V": {"set_by": "the products' parting", "ΔH_kJ_per_mol": 323, "log10_of_the_prefactor_of_exp(−ΔH/RT)_per_s": 18.5}}, "300 °C": {"log10_of_the_rate_per_s": {"ωB97M-V": -10.9, "PBE0-D3(BJ)": -10.0, "r²SCAN-D4": -8.6, "ωB97M(2)": -11.2, "CCSD(T)": -11.1}, "spread_across_methods_in_powers_of_ten": 2.6, "in_ωB97M-V": {"set_by": "the products' parting", "ΔH_kJ_per_mol": 322, "log10_of_the_prefactor_of_exp(−ΔH/RT)_per_s": 18.4}}, "400 °C": {"log10_of_the_rate_per_s": {"ωB97M-V": -6.6, "PBE0-D3(BJ)": -5.8, "r²SCAN-D4": -4.6, "ωB97M(2)": -6.8, "CCSD(T)": -6.7}, "spread_across_methods_in_powers_of_ten": 2.2, "in_ωB97M-V": {"set_by": "the products' parting", "ΔH_kJ_per_mol": 322, "log10_of_the_prefactor_of_exp(−ΔH/RT)_per_s": 18.4}}}, "species": [{"species": "GaMe2(NH2)", "name": "amidodimethylgallium", "formula": "C2H8GaN", "spin": "singlet", "starts_relaxed": {"by the learned potential": 24, "by DFT, until clearly higher": 1}, "in_PBE0-D3(BJ)": {"bonds_to_the_centre": [{"ligand": "Me", "count": 2, "distances_Å": {"Ga–C": 1.954}, "bond_order": 0.88, "relaxed_force_constant_N_per_m": 236, "ligand's_intrinsic_charge_e": -0.31}, {"ligand": "NH2", "count": 1, "distances_Å": {"Ga–N": 1.816}, "bond_order": 1.05, "relaxed_force_constant_N_per_m": 359, "ligand's_intrinsic_charge_e": -0.34}], "angles_degrees": {"C–Ga–C": [127], "C–Ga–N": [116]}, "centre's_charge_e": {"intrinsic": 0.95, "Bader": 1.42}, "dipole_moment_D": 0.13, "highest_filled_level_eV": -7.02, "orbital_gap_eV": 6.63, "zero_point_energy_kJ_per_mol": 254.1, "entropy_at_298_K_J_per_mol_K": 360, "strongest_harmonic_infrared_bands_[cm⁻¹,km/mol]": [[271, 141], [599, 38], [688, 83], [766, 77], [776, 52]], "atoms_Å": "Ga 0.000 0.000 0.000; C -0.035 -1.938 0.251; H 0.243 -2.183 1.279; H -1.029 -2.348 0.070; H 0.675 -2.435 -0.411; C -1.507 1.236 0.142; H -1.174 2.244 0.392; H -2.037 1.286 -0.813; H -2.223 0.906 0.896; N 1.611 0.731 -0.411; H 2.460 0.205 -0.531; H 1.768 1.714 -0.547"}}, {"species": "GaMe(NH2)", "name": "amido(methyl)gallium", "formula": "CH5GaN", "spin": "doublet", "⟨S²⟩_in_ωB97M-V": 0.753, "starts_relaxed": {"by the learned potential": 24, "by DFT, until clearly higher": 3}, "in_PBE0-D3(BJ)": {"bonds_to_the_centre": [{"ligand": "Me", "count": 1, "distances_Å": {"Ga–C": 1.986}, "bond_order": 0.92, "relaxed_force_constant_N_per_m": 190, "ligand's_intrinsic_charge_e": -0.27}, {"ligand": "NH2", "count": 1, "distances_Å": {"Ga–N": 1.824}, "bond_order": 1.09, "relaxed_force_constant_N_per_m": 339, "ligand's_intrinsic_charge_e": -0.33}], "angles_degrees": {"C–Ga–N": [117]}, "centre's_charge_e": {"intrinsic": 0.6, "Bader": 0.93}, "centre's_intrinsic_spin_population": 0.78, "dipole_moment_D": 0.65, "highest_filled_level_eV": -5.31, "orbital_gap_eV": 3.15, "zero_point_energy_kJ_per_mol": 156.7, "entropy_at_298_K_J_per_mol_K": 325, "strongest_harmonic_infrared_bands_[cm⁻¹,km/mol]": [[150, 152], [673, 89], [744, 52], [1543, 19], [3710, 23]], "atoms_Å": "Ga 0.000 0.000 0.000; C 0.482 1.575 -1.109; H 0.827 2.379 -0.456; H 1.272 1.307 -1.811; H -0.387 1.909 -1.676; N 0.248 0.132 1.802; H 0.612 0.953 2.261; H 0.039 -0.598 2.461"}}, {"species": "Me", "name": "methyl radical", "formula": "CH3", "smiles": "[CH3]", "spin": "doublet", "⟨S²⟩_in_ωB97M-V": 0.753}], "run_times": ["search over shapes, conformers and spins, with the learned potential OrbMol-v2, 3 runs (4 to 12 atoms): 14 to 40 s each on 4 vCPUs (AMD EPYC, Intel Xeon).", "PBE0-D3(BJ) relaxations and vibrations, in the DFT code, 3 runs (4 to 12 atoms): 14 to 199 s each on 4 vCPUs (AMD EPYC, Intel Xeon).", "single points in four functionals, with PBE0's charges and bond orders, in the DFT code, 3 runs (4 to 12 atoms): 15 to 65 s each on 4 vCPUs (AMD EPYC).", "CCSD(T) in a triple-zeta basis, and MP2 in a quadruple-zeta one, in the DFT code (12 atoms): 15 s on 16 vCPUs (AMD EPYC).", "CCSD(T) in a triple-zeta basis, and MP2 in a quadruple-zeta one, in the DFT code (8 atoms): 47 s on 8 vCPUs (AMD EPYC).", "CCSD(T) in a triple-zeta basis, and MP2 in a quadruple-zeta one, in the DFT code (4 atoms): 4 s on 4 vCPUs (AMD EPYC).", "PBE0-D3(BJ) single points of the two unrelaxed fragments, in the DFT code (8 atoms): 5 s on 4 vCPUs (AMD EPYC)."]}